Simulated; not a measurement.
{"formula": "Hf2Ni2AlSb", "space_group": "I-42d", "property": "elastic stiffness", "method": {"name": "r²SCAN, from the stresses under strains of about 1% with the atoms relaxed, at 0 K", "program": "dft", "known_error": "In our tests of r²SCAN on semiconductors and insulators without moments, the bulk modulus was typically 6% from the measured one (167 crystals), and the shear modulus 4%, mostly too high (57)."}, "notes": ["The constants are the independent ones, in Voigt's notation, with x along a and y in the plane of a and b.", "The first three moduli are a polycrystal's, as Hill's means of Reuss's and Voigt's bounds, and they give the sound speeds and the Debye temperature. The hydrostatic bulk modulus is a single crystal's, in the limit of zero pressure. The minimum conductivity is Cahill's estimate of what vibrations alone would carry in the same solid fully disordered, at high temperature, and isn't the crystal's.", "An elastically stable crystal can still have unstable vibrations.", "The values leave out spin–orbit coupling.", "The remaining notes are on the crystal's structure and ground state.", "In an intermetallic compound, boride, carbide or silicide of a transition metal, the gap in r²SCAN can be too wide as well as too narrow."], "values": {"bulk_modulus_GPa": 139, "shear_modulus_GPa": 87.5, "young_modulus_GPa": 217, "poisson_ratio": 0.24, "elastically_stable": true, "elastic_constants_GPa": {"C11": 268, "C12": 77.7, "C13": 75.4, "C33": 262, "C44": 83.0, "C66": 83.0}, "density_g_per_cm3": 9.66, "hydrostatic_bulk_modulus_GPa": 139, "bulk_modulus_bounds_GPa": [139, 139], "shear_modulus_bounds_GPa": [87.3, 87.7], "universal_anisotropy_index": 0.02, "bulk_over_shear_modulus": 1.59, "young_moduli_along_x_y_z_GPa": [233, 233, 229], "linear_compressibilities_along_x_y_z_per_TPa": [2.36, 2.36, 2.46], "longitudinal_sound_speed_km_per_s": 5.15, "transverse_sound_speed_km_per_s": 3.01, "mean_sound_speed_km_per_s": 3.34, "debye_temperature_K": 380, "minimum_lattice_thermal_conductivity_W_per_m_K": 0.91}, "structure": {"cell": {"a": 5.984, "c": 11.969}, "sites": [["Hf", "8c", 0, 0, 0.2436], ["Ni", "8d", 0.2467, 0.25, 0.125], ["Al", "4a", 0, 0, 0], ["Sb", "4b", 0, 0, 0.5]], "relaxed_in": "r²SCAN", "starting_structure": "a calculated one from the Open Quantum Materials Database"}, "ground_state": {"method": "r²SCAN", "program": "dft", "energy_above_hull_meV_per_atom": 0, "magnetic_order": "none"}, "run_times": {"this_property": ["r²SCAN relaxation in a fixed cell for the elastic constants, 4 runs (12 atoms, 245 k-points, 4 steps): 38 to 57 s each on 16 vCPUs (AMD EPYC), summing to 3.2 min."]}}